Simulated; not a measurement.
{"formula": "Ca2CoSbO6", "space_group": "P2_1/m", "property": "effective masses", "method": {"name": "r²SCAN+U without spin–orbit coupling or phonons, as the bare bands' conductivity masses, averaged over each edge's carriers at 300 K", "program": "The DFT code and BoltzTraP2 26.3.1"}, "notes": ["A carrier's mass is the harmonic mean over directions.", "The distance to the next band is the least at one k-point, among the states within 0.1 eV of the edge.", "The moments are held in their order, which a real crystal may have lost at 300 K. Another order, even of nearly the same energy, can halve or double a heavy mass.", "Values are capped at 50 mₑ. A heavier mass is only rough, and the interpolation's noise can make it far too light.", "These masses can depend strongly on the U, and with the same U two codes differed by a quarter in one of our tests. Real carriers in such a crystal may hop as small polarons, which are left out.", "The remaining notes are on the crystal's structure and ground state.", "In our tests on oxides, the gap in r²SCAN with a U missed measured ones by 0.5 eV on average, and was about as often too wide as too narrow.", "r²SCAN+U can choose the wrong magnetic order, or give one to a crystal that really has none."], "caution": "Some of these results are doubtful; see the notes after them.", "values": {"electron_mass_mₑ": 14, "electron_masses_by_direction_mₑ": {"along b": 5.6, "at 4° from c": "over 50", "at 4° from the normal to the bc plane": "over 50"}, "electron_density_of_states_mass_mₑ": 20, "effective_density_of_conduction_states_at_300_K_per_cm3": 2.2e+21, "distance_to_the_next_conduction_band_of_its_spin_eV": 0.0, "hole_mass_mₑ": 2.3, "hole_masses_by_direction_mₑ": {"along b": 0.87, "at 2° from [101]": 8.6, "along [10−1]": 24}, "hole_density_of_states_mass_mₑ": 7.5, "effective_density_of_valence_states_at_300_K_per_cm3": 5.2e+20, "distance_to_the_next_valence_band_of_its_spin_eV": 0.0}, "structure": {"cell": {"a": 5.445, "b": 7.593, "c": 5.613, "beta": 90.16}, "sites": [["Ca", "2e", 0.0172, 0.25, 0.4349], ["Ca", "2e", 0.4907, 0.25, 0.9552], ["Co", "2a", 0, 0, 0], ["Sb", "2d", 0.5, 0, 0.5], ["O", "2e", 0.6033, 0.25, 0.5335], ["O", "2e", 0.9258, 0.25, 0.0198], ["O", "4f", 0.2084, 0.046, 0.6957], ["O", "4f", 0.3072, 0.049, 0.2098]], "relaxed_in": "r²SCAN+U (U = 2.3 eV on Co)", "starting_structure": "a calculated one from the Alexandria database"}, "ground_state": {"method": "r²SCAN+U", "program": "dft", "energy_above_hull_meV_per_atom": 41, "magnetic_order": "antiferromagnetic", "kind_of_order_is_decided_in_this_method": false}, "notes_on_the_results": {"notes": ["Electrons: 5.60 mₑ along b, 57 at 4° from c and 89 at 4° from the normal to the bc plane, with a harmonic mean of 14.5. Their density-of-states mass, with all bands and valleys, is 19.8 mₑ. Two bands of one spin meet at the edge, to within 5 meV.", "The magnetic cell is twice as large as the crystal's primitive cell. That folds the bands, so the next band can be the same one, brought from another wavevector."], "on_the_method": {"known_error": "We have no test on magnets or on bands as narrow as its electrons', whose masses depend strongly on the functional and the U, and whose real carriers often hop as small polarons."}}, "run_times": {"this_property": ["r²SCAN+U single point with band energies, 9 runs (40 atoms, 90 k-points, spin-polarised): from 33 s (bands at 1 k-point) to 3.1 min (bands at 253 k-points) on 16 vCPUs (AMD EPYC), summing to 19 min.", "BoltzTraP2, band interpolation and Boltzmann transport (40 atoms, 22 bands, 780 irreducible k-points): 37 s on 4 vCPUs (AMD EPYC).", "Together these used 5.0 vCPU-hours."]}}